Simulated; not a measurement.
{"material": "amorphous SiO₂/largely crystalline HfO₂ with an oxide layer of 50% Ga and 50% Tc", "family": "dipole layers between amorphous silica and largely crystalline hafnia", "design": {"dopant": "Ga", "codopant": "Tc", "share": 50}, "added_cations_1e14_per_cm2": {"Ga": 3.63, "Tc": 3.63}, "method": "Learned potentials made this structure. NEP89 quenched the two films, and PET-MAD relaxed them, and then, with every mass set to 25 u, melted the middle of the stack at 5000 K, held it at 3200 K for 4.5 ps, cooled it to 1400 K in 9 ps and then to 100 K, and relaxed it. r²SCAN at 500 eV (PAW, Γ point, dipole correction) then relaxed it for up to 12 steps, towards 0.12 eV/Å. Atoms tagged 0 stayed where the potentials put them, and those tagged 2 moved as one body. The undoped stacks' and crystalline oxides' values were calculated beforehand in the DFT code, with the same PAW files. A threshold shift is the vacuum step of a blank, which is the same stack with a layer of HfO₂, less this stack's. In trials with Tc alone, no chain of bonds joined the silica to the hafnia in 8 of 11 cells. The shift of such a cell is that of two separate faces with the oxide between them, and not of a bonded gate stack.", "check_against_measurements": "This method missed its check: for six elements, differences between mean shifts were 0.32 V off, where 0.25 was allowed and predicting no change gives 0.44. That supports a large change's direction, and not its size. The other quantities are unchecked. No measured shift was compared for Ga. No measured shift was compared for Tc.", "limits": "There is no silicon channel, gate metal or fixed charge, and the layer was put at the interface by hand. The potentials have no explicit long-range electrostatics. PET-MAD's energies favour large dipoles more than r²SCAN's do, so it probably exaggerates differences between layers. The slab's free faces can set its gap. The melt's height is fixed by an assumed volume for each oxide, which the added thickness mostly repeats.", "note": "This is one small glass. Its step scatters from glass to glass by 0.6 to 1.2 V, depending on the layer, so only the mean of many is a prediction. A state's shares are as the DFT code divides it among the atoms, and another division would give other shares.", "zero_of_the_shifts": "The blank only adds HfO₂ to HfO₂, which should shift nothing, yet its vacuum step lies 0.26 ± 0.05 V from that of the stack with no layer, for an unknown cause. So the zero of these shifts is unsure by about that much, and those from the blank were mostly more negative than the measured ones. This layer's mean shift is negative from the blank and positive from the stack with no layer, so the calculation doesn't show which way it moves a threshold.", "threshold_shift_of_all_cells_V": {"mean": -0.066, "standard_error": 0.079, "cells": 108, "mean_from_the_stack_with_no_layer": 0.228}, "r2SCAN": {"vacuum_step_hafnia_less_silica_eV": -2.46, "slab_gap_eV": 1.039, "highest_filled_state_shares": {"Si": 0.03, "O": 0.96, "Hf": 0.0, "Ga": 0.01, "Tc": 0.0}, "lowest_empty_state_shares": {"Si": 0.0, "O": 0.48, "Hf": 0.02, "Ga": 0.0, "Tc": 0.49}, "threshold_shift_V": 0.438, "largest_force_left_eV_per_angstrom": 0.16, "dopants": {"Ga": {"effective_coordination_number": 3.92, "oxygen_bond_angstrom": 1.84, "share_of_its_oxygens_on_Si": 0.5, "share_of_its_oxygens_on_Hf": 0.43}, "Tc": {"effective_coordination_number": 3.71, "oxygen_bond_angstrom": 1.715, "share_of_its_oxygens_on_Si": 0.06, "share_of_its_oxygens_on_Hf": 0.38}}, "Si_O_Si_bridges": 44, "oxygens_on_one_Si": 8, "O_O_bonds": 0}, "structure_from_the_learned_potentials": {"cell_angstrom": [10.5, 10.5, 31.0], "elements": "Si O Si O Si O Si Si O O O Si O Si O O O Si O O O O Si O Si O O O O Si O O O O O O Si Si Si Si Si O O O O O Si O O O O O O O O O Si O O O Si Si O O O Si O Si O O Si Si O O Hf Hf O O Hf O Hf O O O O Hf Hf O Hf O Hf O O Hf O O O O O Hf O Hf O O O O Hf O O O O Hf O O Hf O O Hf Hf O O Hf O Hf Hf O Hf O O O Hf O O O Hf O O O O O O Hf Hf O O O O O O O Ga O O O O O O Ga Tc Ga O O O O O Tc Ga O Tc O Tc O", "tags": "0101000011111101111111011001100100101110100001111000001000010100110100101212211221211221122211122111212111112212111122111222121212212212221212221111111111111111111111111111", "positions_angstrom": [[3.743, 9.258, 7.56], [6.186, 4.539, 13.121], [0.996, 9.025, 6.719], [6.384, 2.962, 10.869], [5.669, 6.847, 7.726], [3.729, 0.395, 7.774], [1.188, 6.043, 6.399], [9.689, 3.949, 6.168], [8.308, 3.12, 12.569], [3.101, 3.374, 15.707], [9.503, 5.577, 12.414], [8.705, 1.48, 9.532], [1.223, 8.131, 10.907], [3.93, 1.838, 12.419], [6.398, 7.084, 9.152], [7.339, 6.876, 13.458], [2.856, 6.196, 15.342], [5.994, 5.991, 13.856], [0.483, 4.723, 10.158], [8.811, 0.774, 11.008], [4.538, 6.591, 13.37], [3.826, 3.163, 11.42], [3.985, 4.706, 6.521], [6.359, 8.819, 15.268], [1.274, 0.727, 11.814], [5.349, 4.508, 5.595], [6.988, 3.467, 7.429], [9.02, 2.968, 10.127], [2.542, 1.131, 12.703], [10.188, 5.199, 8.834], [9.614, 4.097, 7.795], [0.625, 10.038, 12.656], [8.946, 6.193, 9.118], [3.477, 3.138, 6.759], [2.122, 7.893, 13.386], [4.702, 2.614, 8.841], [2.924, 6.481, 13.765], [8.702, 6.991, 12.558], [4.944, 2.439, 10.429], [4.295, 1.884, 7.456], [7.069, 4.005, 11.886], [2.595, 9.152, 6.411], [4.532, 5.652, 7.771], [8.241, 4.316, 5.463], [0.747, 9.041, 8.33], [4.775, 1.002, 11.251], [0.863, 8.458, 12.532], [8.182, 7.619, 11.131], [9.918, 7.944, 13.061], [8.18, 1.117, 6.424], [0.695, 7.567, 6.052], [9.844, 1.242, 8.434], [0.072, 10.287, 6.231], [0.232, 5.026, 5.582], [1.682, 0.106, 10.332], [2.716, 5.594, 5.996], [6.854, 4.629, 6.277], [5.634, 1.477, 6.644], [7.288, 1.22, 8.835], [2.144, 5.379, 12.822], [9.772, 1.103, 6.782], [9.269, 2.273, 11.602], [5.046, 8.304, 7.224], [3.22, 8.6, 8.953], [7.261, 5.253, 10.886], [7.666, 6.55, 10.031], [6.85, 6.189, 6.787], [1.736, 9.082, 9.652], [0.929, 5.877, 8.01], [10.278, 2.436, 5.984], [4.274, 2.343, 15.423], [7.044, 1.832, 7.339], [9.388, 6.517, 19.72], [3.123, 3.064, 23.525], [5.484, 1.207, 20.246], [1.874, 6.556, 25.111], [5.978, 4.811, 25.535], [9.385, 4.68, 17.611], [2.904, 9.996, 21.437], [0.728, 4.807, 25.537], [1.875, 3.059, 25.111], [4.307, 1.266, 21.892], [8.373, 3.058, 23.525], [6.909, 4.634, 21.14], [8.199, 2.692, 16.466], [9.786, 8.307, 24.007], [7.125, 3.059, 25.112], [0.38, 3.597, 15.177], [2.856, 3.072, 21.335], [0.73, 8.307, 25.531], [4.537, 8.311, 24.007], [5.652, 10.06, 23.721], [4.234, 4.835, 21.758], [5.277, 4.966, 19.776], [1.437, 4.882, 17.756], [0.73, 1.309, 25.534], [8.372, 6.562, 23.524], [9.581, 1.385, 21.672], [4.404, 4.983, 17.817], [5.538, 8.368, 20.171], [3.171, 4.812, 25.483], [8.095, 6.466, 21.407], [0.4, 6.555, 23.721], [6.728, 10.059, 19.914], [4.297, 8.358, 21.861], [4.436, 3.0, 19.922], [8.137, 10.067, 21.364], [9.494, 8.181, 21.877], [0.403, 3.059, 23.721], [3.121, 10.058, 23.523], [9.624, 1.604, 18.345], [9.787, 4.807, 24.008], [1.725, 8.271, 21.809], [7.028, 1.465, 21.536], [0.449, 1.08, 20.022], [9.529, 9.906, 19.942], [8.422, 1.312, 25.483], [1.874, 10.057, 25.108], [0.309, 8.264, 20.342], [1.743, 4.806, 21.334], [4.248, 10.097, 19.901], [9.788, 1.31, 24.007], [5.979, 1.309, 25.536], [7.123, 6.56, 25.11], [8.263, 3.157, 21.48], [3.172, 8.309, 25.482], [2.843, 6.534, 21.404], [3.171, 1.311, 25.476], [8.488, 4.808, 14.958], [8.419, 4.81, 25.48], [4.537, 4.81, 24.008], [9.399, 4.857, 21.95], [8.422, 8.31, 25.483], [8.371, 10.061, 23.526], [0.581, 4.847, 19.485], [5.651, 3.06, 23.722], [3.122, 6.56, 23.524], [5.98, 8.312, 25.534], [6.763, 6.662, 19.658], [0.398, 10.058, 23.721], [7.011, 8.252, 21.614], [4.539, 1.309, 24.005], [7.125, 10.059, 25.112], [5.651, 6.561, 23.72], [6.947, 4.534, 18.193], [5.616, 2.763, 16.192], [3.798, 0.843, 16.043], [8.089, 7.312, 17.042], [0.127, 6.338, 15.418], [2.499, 9.091, 17.214], [5.782, 4.498, 16.664], [0.338, 2.079, 11.936], [5.97, 5.806, 15.463], [1.643, 1.071, 18.012], [1.323, 2.944, 19.839], [9.182, 3.64, 19.713], [1.044, 0.121, 15.512], [8.095, 6.038, 18.387], [9.944, 4.855, 15.781], [0.688, 5.257, 11.829], [7.002, 2.086, 18.909], [1.825, 1.25, 21.569], [4.61, 2.067, 13.854], [5.627, 8.474, 17.947], [1.463, 6.717, 19.8], [6.94, 8.685, 16.827], [2.879, 4.944, 16.655], [4.232, 6.687, 19.935], [8.376, 2.8, 18.117], [1.512, 9.851, 19.9], [2.235, 0.156, 16.68], [7.749, 10.108, 17.184]]}, "structure_after_r2SCAN": {"cell_angstrom": [10.5, 10.5, 31.0], "elements": "Si O Si O Si O Si Si O O O Si O Si O O O Si O O O O Si O Si O O O O Si O O O O O O Si Si Si Si Si O O O O O Si O O O O O O O O O Si O O O Si Si O O O Si O Si O O Si Si O O Hf Hf O O Hf O Hf O O O O Hf Hf O Hf O Hf O O Hf O O O O O Hf O Hf O O O O Hf O O O O Hf O O Hf O O Hf Hf O O Hf O Hf Hf O Hf O O O Hf O O O Hf O O O O O O Hf Hf O O O O O O O Ga O O O O O O Ga Tc Ga O O O O O Tc Ga O Tc O Tc O", "tags": "0101000011111101111111011001100100101110100001111000001000010100110100101212211221211221122211122111212111112212111122111222121212212212221212221111111111111111111111111111", "positions_angstrom": [[3.743, 9.258, 7.56], [6.237, 4.606, 13.148], [0.996, 9.025, 6.719], [6.379, 3.041, 10.876], [5.669, 6.847, 7.726], [3.729, 0.395, 7.774], [1.188, 6.043, 6.399], [9.689, 3.949, 6.168], [8.341, 3.167, 12.562], [3.035, 3.281, 15.647], [9.557, 5.639, 12.349], [8.704, 1.489, 9.525], [1.222, 8.146, 10.891], [3.946, 1.808, 12.365], [6.398, 7.084, 9.152], [7.39, 6.973, 13.378], [2.953, 6.211, 15.156], [6.044, 6.116, 13.758], [0.489, 4.691, 10.138], [8.828, 0.807, 11.013], [4.617, 6.722, 13.22], [3.82, 3.15, 11.406], [3.985, 4.706, 6.521], [6.089, 8.9, 14.98], [1.278, 0.756, 11.763], [5.349, 4.508, 5.595], [6.988, 3.467, 7.429], [8.995, 2.99, 10.108], [2.563, 1.1, 12.658], [10.188, 5.199, 8.834], [9.614, 4.097, 7.795], [0.591, 10.085, 12.599], [8.946, 6.193, 9.118], [3.477, 3.138, 6.759], [2.184, 8.016, 13.346], [4.702, 2.614, 8.841], [3.009, 6.594, 13.6], [8.76, 7.053, 12.493], [4.966, 2.47, 10.417], [4.295, 1.884, 7.456], [7.098, 4.056, 11.895], [2.595, 9.152, 6.411], [4.532, 5.652, 7.771], [8.241, 4.316, 5.463], [0.747, 9.041, 8.33], [4.828, 1.016, 11.21], [0.891, 8.515, 12.498], [8.245, 7.69, 11.072], [9.974, 7.967, 13.065], [8.18, 1.117, 6.424], [0.695, 7.567, 6.052], [9.844, 1.242, 8.434], [0.072, 10.287, 6.231], [0.232, 5.026, 5.582], [1.699, 0.119, 10.298], [2.716, 5.594, 5.996], [6.854, 4.629, 6.277], [5.634, 1.477, 6.644], [7.288, 1.22, 8.835], [2.256, 5.543, 12.603], [9.772, 1.103, 6.782], [9.286, 2.313, 11.578], [5.046, 8.304, 7.224], [3.22, 8.6, 8.953], [7.282, 5.331, 10.933], [7.682, 6.591, 10.018], [6.85, 6.189, 6.787], [1.745, 9.089, 9.632], [0.929, 5.877, 8.01], [10.278, 2.436, 5.984], [4.301, 2.357, 15.339], [7.044, 1.832, 7.339], [9.242, 6.746, 19.484], [2.992, 3.277, 23.248], [5.374, 1.414, 19.949], [1.744, 6.769, 24.835], [5.847, 5.023, 25.258], [9.352, 4.956, 17.519], [2.783, 10.211, 21.156], [0.597, 5.02, 25.261], [1.744, 3.271, 24.834], [4.185, 1.468, 21.605], [8.242, 3.27, 23.249], [6.798, 4.85, 20.886], [8.138, 3.064, 16.18], [9.656, 8.519, 23.73], [6.994, 3.272, 24.835], [0.681, 4.459, 14.811], [2.758, 3.28, 21.061], [0.6, 8.52, 25.255], [4.406, 8.523, 23.73], [5.521, 10.273, 23.445], [4.112, 5.04, 21.49], [5.164, 5.176, 19.531], [1.263, 5.044, 17.401], [0.599, 1.522, 25.258], [8.241, 6.774, 23.248], [9.455, 1.583, 21.418], [4.307, 5.087, 17.611], [5.408, 8.576, 19.898], [3.04, 5.025, 25.207], [7.963, 6.681, 21.146], [0.27, 6.768, 23.445], [6.611, 10.258, 19.632], [4.163, 8.574, 21.583], [4.349, 3.205, 19.665], [8.019, 10.28, 21.079], [9.372, 8.417, 21.595], [0.272, 3.272, 23.444], [2.99, 10.271, 23.247], [9.609, 1.873, 17.966], [9.657, 5.019, 23.732], [1.594, 8.472, 21.517], [6.891, 1.673, 21.254], [0.335, 1.313, 19.757], [9.405, 10.146, 19.648], [8.291, 1.525, 25.206], [1.743, 10.27, 24.832], [0.182, 8.478, 20.057], [1.62, 5.006, 21.081], [4.122, 10.314, 19.621], [9.657, 1.522, 23.731], [5.848, 1.521, 25.26], [6.992, 6.772, 24.834], [8.125, 3.358, 21.222], [3.041, 8.522, 25.205], [2.706, 6.741, 21.128], [3.04, 1.523, 25.2], [8.734, 5.444, 15.092], [8.288, 5.023, 25.203], [4.406, 5.023, 23.731], [9.274, 5.076, 21.681], [8.292, 8.522, 25.207], [8.24, 10.273, 23.249], [0.432, 5.034, 19.241], [5.52, 3.272, 23.446], [2.991, 6.772, 23.248], [5.849, 8.524, 25.257], [6.626, 6.881, 19.391], [0.268, 10.27, 23.445], [6.881, 8.467, 21.345], [4.408, 1.522, 23.729], [6.994, 10.272, 24.836], [5.52, 6.774, 23.443], [6.893, 4.74, 18.003], [5.608, 2.902, 16.075], [3.91, 0.855, 16.024], [7.936, 7.671, 16.883], [0.265, 7.05, 15.768], [2.241, 9.251, 16.946], [5.735, 4.648, 16.479], [0.365, 2.121, 11.892], [5.995, 6.008, 15.374], [1.64, 1.284, 17.818], [1.257, 3.176, 19.543], [9.132, 3.763, 19.524], [1.131, 0.531, 15.238], [7.975, 6.292, 18.119], [10.254, 5.454, 15.804], [0.732, 5.335, 11.753], [6.987, 2.284, 18.597], [1.697, 1.477, 21.291], [4.643, 2.042, 13.794], [5.405, 8.673, 17.683], [1.314, 6.896, 19.513], [6.689, 8.918, 16.533], [2.83, 4.94, 16.42], [4.102, 6.886, 19.674], [8.35, 3.059, 17.827], [1.376, 10.076, 19.649], [2.214, 0.356, 16.488], [7.385, 10.42, 16.777]]}, "run_times": ["melt and quench of 2 cells with the learned potential PET-MAD, 64 runs (172 atoms): 3,094 to 6,171 s each on 4 vCPUs (AMD EPYC, Intel Xeon).", "r²SCAN relaxation, 128 runs (172 atoms): 133 to 1,219 s each on 16 vCPUs (AMD EPYC, Intel Xeon).", "HSE06 single point, 4 runs (172 atoms): 680 to 1,584 s each on 16 vCPUs (AMD EPYC, Intel Xeon)."]}